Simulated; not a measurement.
{"formula": "SbF5", "space_group": "C2/c", "property": "band gap under pressure", "method": {"name": "r²SCAN+rVV10, from cells of slightly less and more volume with the shape and atoms relaxed, at 0 K", "program": "dft", "known_error": "In our tests of r²SCAN on nine mostly stiff crystals without moments, the gap's dE/d ln V was on average 1.0 eV from the measured one and its dE/dP 7 meV per GPa, though a soft crystal's error per GPa can be many times that."}, "notes": ["Its molecules, chains or layers are only weakly bound to one another, so the modulus, and any slope per GPa, is rough.", "The slopes leave out spin–orbit coupling, which can change them.", "The remaining notes are on the crystal's structure and ground state.", "The gap of a halide in r²SCAN+rVV10 is typically 25 to 35% too narrow, by our tests."], "caution": "Some of these results are doubtful; see the notes after them.", "structure": {"cell": {"a": 9.496, "b": 4.891, "c": 7.557, "beta": 113.87}, "sites": [["Sb", "4a", 0, 0, 0], ["F", "4e", 0, 0.1543, 0.25], ["F", "8f", 0.0925, 0.314, 0.959], ["F", "8f", 0.1924, 0.1523, 0.6382]], "relaxed_in": "r²SCAN+rVV10", "starting_structure": "a calculated one from the Alexandria database"}, "values": {"gap_slope_with_pressure_meV_per_GPa": -25.6, "gap_slope_with_log_volume_eV": 0.49, "least_direct_gap_slope_with_log_volume_eV": 0.57, "hydrostatic_bulk_modulus_GPa": 19.0}, "ground_state": {"method": "r²SCAN+rVV10", "program": "dft", "energy_above_hull_meV_per_atom": 0, "band_gap_eV": 4.79, "band_gap_with_spin_orbit_eV": 4.79, "magnetic_order": "none"}, "notes_on_the_results": {"notes": ["With 2% less and more volume (steps of 0.02 in ln V), and the shape and atoms relaxed, the pressure changes by +0.42 and −0.34 GPa, which is a bulk modulus of 19.0 GPa. Each 1% of volume changes a by 0.33%, b by 0.51% and c by 0.12%, and the angles too.", "The r²SCAN+rVV10 gap changes by −9 meV when squeezed and by +11 meV when stretched, so dE/d ln V is 0.49 eV and dE/dP is −25.6 meV per GPa.", "The least direct gap changes by −11 meV when squeezed and by +11 meV when stretched, so its dE/d ln V is 0.57 eV and its dE/dP is −30.0 meV per GPa.", "A slope of under 1 eV in the volume is within the method's error, so even its sign is unsure.", "The remaining notes are on the crystal's structure and ground state.", "The crystal's relaxation moved far from the starting structure."]}, "run_times": {"this_property": ["r²SCAN+rVV10 relaxation in a fixed cell, 7 runs (12 atoms, 240 k-points): from 8 s (1 step) to 20 s (4 steps) on 16 vCPUs (AMD EPYC), summing to 93 s.", "r²SCAN+rVV10 single point with band energies, 3 runs (12 atoms, 60 k-points, bands at 66 k-points): 6 s each on 16 vCPUs (AMD EPYC), summing to 18 s.", "Together these used 30 vCPU-minutes."]}}